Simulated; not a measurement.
{"step": "CNH* → CN* + H*", "face": "C54-TiSi₂(131)", "about": "Part of a network of reactions for the thermal atomic layer deposition of TiSi2 on itself. The slab was cut from the crystal at rev-vdW-DF2's lattice (a = 4.805, b = 8.267, c = 8.541 Å), and is 7.5 Å thick, with its lowest 50% of atoms held and Si and Ti outermost. In rev-vdW-DF2 its surface energy is 10% above that of the lowest face that was tried, (111), at chemical potentials midway between those of the film's equilibria with its two neighbouring solids. In rev-vdW-DF2's tests of this slab with Cl, CO and an adatom, a finer k-mesh than the energies' moved an energy of adsorption by up to 0.01 eV (0.8%), a wider cell (where the site was the same) by 0.008 eV (0.5%), and more held layers by 0.01 eV (0.7%), where the percentages are of those energies' mean size. By rev-vdW-DF2's static energies this ending would take up more Si even at the film's Si-poor limit, so a lone fragment here binds to a face that would probably be partly covered. The film is taken to be this form of the crystal, though it may grow in another, or be amorphous.", "method": "Plane-wave PAW DFT in our DFT code. rev-vdW-DF2 made the structures and vibrations, from starts that learned potentials proposed, and r²SCAN+rVV10, optB88-vdW and RPBE are single points on those structures. optB88-vdW is close kin to rev-vdW-DF2, so their agreement shows little, and RPBE has no dispersion, so it binds large fragments too weakly. A star marks what is adsorbed. Each fragment is alone in its cell on a clean face, where a film that grows is crowded and rough. Energies are electronic, with no zero-point energy unless they say so. The slab is Ti24Si48, with its lowest 36 atoms held, in a cell of 1.11 nm² by 22.5 Å, with a dipole correction. Its k-mesh is 2×2 shifted for structures and 3×3 shifted for energies, which are extrapolated from a Gaussian smearing of 0.2 eV. Each energy had a search for lower electronic states. rev-vdW-DF2's also tested for a magnet, and the other methods have spin only where it found one. Wavenumbers are with the slab held still, so by the reduced mass the stretch of a bond to one of its atoms is too low, by up to about half where that atom is much the lighter. Reactants and products are each at their lowest found, and apart, from runs that aren't among those timed here. Atoms count as bonded within 1.22 times the sum of their covalent radii plus 0.1 Å, and hollows of different stacking aren't told apart.", "search": "The learned potential PET-MAD began 18 scans and 40 guesses with the bonds half made, and refined the lowest, which it also tried at 24 other places. Another learned potential climbed from 32 copies of the lowest tops. DFT tried 4 of the lowest paths, and a lower one may exist. Moves between sites and conformers are taken to be faster than the step. One calculator jumped between all these structures, which is the likely cause of any warning on its trajectory's energy.", "known_errors": ["Against 15 barriers of small molecules on Ru, Rh, Ir and NiAl, derived from measurements (three are those of functionals that match molecular beams, one of them RPBE), the mean absolute error was 0.41 eV (46% of the mean size) in rev-vdW-DF2, 0.50 (55%) in r²SCAN+rVV10, 0.35 (39%) in optB88-vdW and 0.16 (18%) in RPBE. On average rev-vdW-DF2 put the 7 from the gas 0.56 eV (77%) too low, the 5 splittings on the surface 0.29 eV (31%) too low and the 3 recombinations 0.28 eV (22%) too high. In rev-vdW-DF2, 29 differences between them of over 0.2 eV (0.87 on average) were 58% off, and 86% had the right sign. So rev-vdW-DF2 missed our pass mark (0.2 eV and 25%, with differences under 50% off and 85% right in sign). RPBE met it. Trends between faces are barely tested. No measured case had a halogen, a precursor or a large ligand, or was on Mo or a silicide.", "A random 162 steps were searched again on PET-MAD alone, about three times as hard and from another seed. In rev-vdW-DF2 its top was over 0.1 eV lower (about 14% of a typical barrier) in 24, and that much higher in 11. Only 10 of the lower ones were converged saddles that lead to the products, and those were at most 0.5 eV lower.", "As a test of the program alone, VASP made r²SCAN+rVV10 single points on the same structures for 1099 steps of smaller fragments without spin. Its barriers differed from our DFT code's by a mean 0.004 eV (0.6% of their mean size), and by at most 0.03."], "outcome": "The top is a saddle that was converged on DFT's forces, with a negative curvature along its mode. DFT relaxations from its two sides gave the structures before and after it. Those could stop at 0.05 eV/Å, so either may be a shelf and no true minimum.", "top_above_the_reactants_eV": {"rev-vdW-DF2": 1.04, "r²SCAN+rVV10": 1.01, "optB88-vdW": 1.11, "RPBE": 1.0, "range": "0.11 eV, 11% of their mean size (0.10 eV without RPBE)"}, "reaction_energy_eV": {"rev-vdW-DF2": 0.02, "r²SCAN+rVV10": 0.01, "optB88-vdW": 0.07, "RPBE": 0.09, "range": "0.08 eV, of values near zero (0.06 eV without RPBE)", "signs": "too near zero to tell"}, "rates": {"about": "By transition-state theory, at kT/h over the highest in free energy of the top and the two sides, with no tunnelling, diffusion or count of equivalent paths. Where two fragments meet, a constant is per site, and is to be multiplied by both coverages. The adsorbate's atoms vibrate harmonically on a rigid slab, with imaginary modes and those under 50 cm⁻¹ raised to that, which understates the entropy of what is loosely bound.", "°C": [200, 300, 400], "forward": {"rev-vdW-DF2_zero_point_change_to_the_top_eV": -0.17, "rev-vdW-DF2_prefactor_over_the_top_at_300_°C_per_s": "1.2e+13", "log10_rate_constant_per_s": {"rev-vdW-DF2": [3.7, 5.4, 6.6], "r²SCAN+rVV10": [4.0, 5.7, 6.8], "optB88-vdW": [3.0, 4.8, 6.1], "RPBE": [4.1, 5.8, 6.9], "range": [1.1, 1.0, 0.8], "range_without_RPBE": [1.0, 0.9, 0.7]}}, "backward": {"rev-vdW-DF2_zero_point_change_to_the_top_eV": -0.03, "rev-vdW-DF2_prefactor_over_the_top_at_300_°C_per_s": "1.2e+13", "log10_rate_constant_per_s": {"rev-vdW-DF2": [2.4, 4.3, 5.7], "r²SCAN+rVV10": [2.7, 4.5, 5.8], "optB88-vdW": [2.3, 4.2, 5.5], "RPBE": [3.6, 5.3, 6.5], "range": [1.3, 1.1, 1.0], "range_without_RPBE": [0.4, 0.3, 0.3]}}}, "in_rev-vdW-DF2": {"apart": {"CNH*": "C to 2 Si and 2 Ti; N to 2 Ti", "CN*": "C to 2 Si and 1 Ti; N to 1 Si and 1 Ti", "H*": "H to 2 Ti"}, "along_the_path": {"before": {"eV_against_the_top_on_the_structures_mesh": -0.53, "parting_N2–H3_Å": 1.02, "bonded": "C to 1 Si and 2 Ti; N to 2 Ti"}, "top": {"eV_against_the_top_on_the_structures_mesh": 0.0, "parting_N2–H3_Å": 1.44, "bonded": "C to 1 Si and 2 Ti; N to 2 Ti; H to 1 Si and 1 Ti"}, "after": {"eV_against_the_top_on_the_structures_mesh": -0.74, "parting_N2–H3_Å": 3.34, "bonded": "C to 1 Si and 2 Ti; N to 1 Ti; H to 1 Si and 1 Ti"}}, "at_the_top": {"bonds_to_the_slab_Å": {"C1–Si(s)": [1.78], "C1–Ti(s)": [2.24, 2.25], "N2–Ti(s)": [2.18, 2.37], "H3–Si(s)": [1.85], "H3–Ti(s)": [1.94]}, "own_bonds_Å": {"C1–N2": 1.27}, "bader_charge_e": -1.75, "bader_charges_e": {"C1": -0.5, "N2": -1.15, "H3": -0.09}, "work_function_eV": {"clean": 4.38, "with_it": 4.54}, "d_band_centre_of_the_bonded_atoms_when_clean_eV": 1.09, "largest_move_of_a_slab_atom_Å": 0.2, "wavenumbers_cm-1": "1063i 270 320 377 418 504 883 1228 1523", "structure_Å": "C1 0.00 0.00 1.08; N2 -1.20 -0.30 1.38; H3 -1.63 -1.62 1.03; Ti(s) -0.46 -1.51 -0.52; Ti(s) -1.40 1.37 -0.01; Si(s) 1.30 0.41 -0.07; Si(s) -2.64 -2.80 0.02"}}, "run_times": ["a search for a fragment's poses with the learned potential PET-MAD (75 atoms): 247 s on 16 vCPUs (Intel Xeon).", "a search for a step's saddles with the learned potential PET-MAD (75 atoms): 834 s on 16 vCPUs (AMD EPYC).", "rev-vdW-DF2 search for a saddle and its ends in our DFT code, with the learned potential PET-MAD choosing the steps, 2 runs (75 atoms): 711 to 716 s each on 16 vCPUs (Intel Xeon).", "rev-vdW-DF2 relaxation of a slab in our DFT code (72 atoms): 31 s on 16 vCPUs (AMD EPYC).", "rev-vdW-DF2 single point on a slab in our DFT code, with a search for lower electronic states, 3 runs (72 to 75 atoms): 17 to 180 s each on 16 vCPUs (AMD EPYC, Intel Xeon).", "r²SCAN+rVV10 single point on a slab in our DFT code, with a search for lower electronic states, 2 runs (72 to 75 atoms): 97 to 181 s each on 16 vCPUs (AMD EPYC).", "optB88-vdW single point on a slab in our DFT code, with a search for lower electronic states, 2 runs (72 to 75 atoms): 41 to 64 s each on 16 vCPUs (AMD EPYC, Intel Xeon).", "RPBE single point on a slab in our DFT code, with a search for lower electronic states, 2 runs (72 to 75 atoms): 38 to 49 s each on 16 vCPUs (Intel Xeon).", "searches for saddles and their ends with a learned potential, and not DFT (75 atoms): 22 s on one shared H100.", "rev-vdW-DF2 force constants of an adsorbate by finite differences in our DFT code (75 atoms): 170 s on 16 vCPUs (AMD EPYC)."]}